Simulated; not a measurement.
{"formula": "AgInF4", "space_group": "C2/c", "property": "electric field gradients and quadrupole couplings", "method": {"name": "r²SCAN", "program": "dft", "known_error": "In our tests on 74 crystals, 83 quadrupole couplings of various elements lay typically 10% from the measured ones, and within 25% four times in five, though small ones can be far off."}, "notes": ["The gradients are for atoms at rest. Vzz is the tensor's principal value of largest size. A coupling is the size of eQVzz/h, for the isotope's tabulated quadrupole moment Q (Stone, IAEA, INDC(NDS)-0833, 2021). A site's number counts its element's sites in the structure's order.", "Spin–orbit coupling is left out, which can move the gradients at and beside In. In our tests it moved some heavy elements' by next to nothing, and Bi's in Bi₂Se₃ by over half.", "The remaining notes are on the crystal's structure and ground state.", "r²SCAN puts Cu's and Ag's filled d levels too high, so such a compound's gap is typically 1 to 2 eV too narrow, and can close."], "caution": "Some of these results are doubtful; see the notes after them.", "values": {"sites": {"Ag": {"Vzz_1e21_V_per_m2": -3.7, "asymmetry": 0.93}, "In": {"Vzz_1e21_V_per_m2": 9.9, "asymmetry": 0.64, "Vzz_axis": "at 82° to its shortest bond (to F)", "isotope": "115In", "quadrupole_coupling_size_MHz": 185, "highest_NQR_line_MHz": 29.8}, "F1": {"Vzz_1e21_V_per_m2": 9.13, "asymmetry": 0.33}, "F2": {"Vzz_1e21_V_per_m2": -6.8, "asymmetry": 0.84}}}, "structure": {"cell": {"a": 7.589, "b": 11.03, "c": 5.381, "beta": 129.71}, "sites": [["Ag", "4e", 0, 0.1393, 0.25], ["In", "4e", 0, 0.6005, 0.25], ["F", "8f", 0.1826, 0.2811, 0.7076], ["F", "8f", 0.2015, 0.4648, 0.236]], "relaxed_in": "r²SCAN", "starting_structure": "a calculated one, made by putting other elements into a structure from the Materials Project or the Crystallography Open Database and relaxing it with the learned potential PET-OMat"}, "ground_state": {"method": "r²SCAN", "program": "dft", "energy_above_hull_meV_per_atom": 45, "magnetic_order": "none"}, "notes_on_the_results": {"notes": ["By Löwdin's projections, In's p orbital along the axis of Vzz holds 0.31 electrons, and the two across it 0.33 each on average. These counts move charge from anions to cations, so they compare only between sites with like neighbours, and to about 0.03 electron. In our tests an imbalance of under 0.2 electron followed the gradient poorly.", "Where the asymmetry is near 1, Vzz's sign and axis say little.", "The remaining notes are on the crystal's structure and ground state.", "Another structure of this formula, one from OQMD in space group P2_1/c, lies 26 meV per atom below the crystal."]}, "run_times": {"this_property": ["r²SCAN single point with electric field gradients (12 atoms, 224 k-points): 16 s on 4 vCPUs (AMD EPYC).", "r²SCAN single point (12 atoms, 224 k-points): 24 s on 4 vCPUs (AMD EPYC).", "Together these used 2.7 vCPU-minutes."]}}